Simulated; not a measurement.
{"formula": "Sr4Rh3O10", "space_group": "I4/mmm", "property": "orbital make-up of the electronic states", "method": {"name": "r²SCAN, with Löwdin's projections of the states", "program": "our DFT code", "known_error": "In our tests on 61 crystals, our DFT code and VASP agreed within 0.05 eV on a centre and 1 point on a share nine times in ten, but another choice of orbitals often changes a share by 10 to 60% of itself, and typically moves a centre by 0.1 eV, or by 0.3 for an early metal's d and 0.7 for a metal's p."}, "notes": ["Our DFT code projects the states on free atoms' orbitals, made orthogonal by Löwdin's method, and our own script averages over energy, so counts and shares are approximate.", "A shell's centre is the mean energy of the middle 80% of its filled states, over all its element's atoms, and its marks are the means around their 10% and 90% points. Its count includes its share of the bonds, so a formally empty shell has one too.", "What a shell has below the lowest energy that is counted, as in the 2s bands of N, O and F, is left out, so its count can be short.", "Energies are from the Fermi level, and states are counted down to −12 eV. A shell may have gaps between its marks, so its centre is a mean and needn't be a level. Weight in a distant band can pull a mark far out, and the centre too.", "Densities of states are of both spins, and are converged to about 5%, except beside narrow peaks and in dips. Those at the Fermi level are averaged over about 0.1 eV, so beside a steep edge they take in its tail.", "The rest of the states lies in shells that aren't named, such as most elements' outer s, or in no orbital, as between the atoms. Most metals' empty p shells aren't projected on, so their neighbours' counts and shares take in part of that weight.", "The empty d shell of Sr is projected on for the shares, and not for the counts.", "The d shell of Sr is wide enough to take in part of the neighbours' states, so its weight at the Fermi level can be too high.", "The remaining notes are on the crystal's structure and ground state.", "Without a U, r²SCAN can turn an insulating oxide or halide with moments into a metal.", "r²SCAN can give a metal moments that are too large, or that the real one lacks, and can choose the wrong order."], "caution": "The crystal's structure or ground state is in some doubt; see the notes after the results.", "structure": {"cell": {"a": 3.908, "c": 28.491}, "sites": [["Sr", "4e", 0, 0, 0.2976], ["Sr", "4e", 0, 0, 0.4306], ["Rh", "2a", 0, 0, 0], ["Rh", "4e", 0, 0, 0.1421], ["O", "4c", 0, 0.5, 0], ["O", "4e", 0, 0, 0.0697], ["O", "4e", 0, 0, 0.212], ["O", "8g", 0, 0.5, 0.1393]], "relaxed_in": "r²SCAN", "starting_structure": "a calculated one from the Alexandria database"}, "values": {"filled_shells": {"Rh 4d": {"electrons_per_atom": 6.9, "centre_eV": -3.97, "lower_mark_eV": -6.9, "upper_mark_eV": -0.5}, "O 2p": {"electrons_per_atom": 5.1, "centre_eV": -3.51, "lower_mark_eV": -6.4, "upper_mark_eV": -1.1}}, "states_at_the_fermi_level_per_eV_per_atom": 0.56, "mean_states_per_eV_per_atom_in_ranges_from_the_fermi_level": {"−1.5 to 0 eV": 0.55, "−0.3 to 0 eV": 0.48, "0 to 0.3 eV": 0.55, "0 to 1.5 eV": 0.25}, "shares_at_the_fermi_level_percent": {"Rh 4d": 53, "O 2p": 40, "Sr 4d": 3, "the rest": 3}, "states_at_the_fermi_level_per_eV_per_atom_of_its_element": {"Sr 4d": 0.079, "Rh 4d": 1.69, "O 2p": 0.38}}, "ground_state": {"method": "r²SCAN", "program": "our DFT code", "energy_above_hull_meV_per_atom": 51, "magnetic_order": "ferromagnetic", "kind_of_order_is_decided_in_this_method": false}, "notes_on_the_results": {"notes": ["Within 1.5 eV of the Fermi level the density of states, per eV and atom and averaged over about 0.1 eV, is highest (1.00) at −0.70 eV. It stays above half of that from −0.88 to −0.43 eV. Within 1.5 eV of the Fermi level it is lowest (0.14) at +0.80 eV.", "The remaining notes are on the crystal's structure and ground state.", "The magnetic order is undecided, since the lowest states are too close to rank with confidence.", "The ground state leaves out spin–orbit coupling, which is strong on Rh, and can change or remove the moments, and with them the order and any gap."]}, "run_times": {"this_property": ["Our DFT code, r²SCAN single point with density of states, 2 runs (17 atoms, 9×9×9 k-mesh, 17×17×17 k-mesh for the density of states, spin-polarised): 84 s to 5.0 min each on 16 vCPUs.", "Of these, the runs added for the analysis of the shells (methods run: r²SCAN) used 81 vCPU-minutes.", "Of these, the runs added for the analysis of the Fermi level (methods run: r²SCAN) used 22 vCPU-minutes.", "A calculation may also rest on runs that weren't added for it."]}}